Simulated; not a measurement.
{"formula": "BaZn2Ga", "space_group": "Amm2", "property": "plasma frequency and Fermi velocity", "method": {"name": "r²SCAN", "program": "The DFT code and BoltzTraP2 26.3.1", "known_error": "In our tests on 28 metals, its plasma frequencies missed the measured ones by 13% in the median and were mostly too high, most of all in the magnets Fe and FeSn, at 1.7 and 2.6 times the measured."}, "notes": ["BoltzTraP2 interpolated the bands from 484 irreducible k-points. The sums over the Fermi surface are at 300 K, without spin–orbit coupling. The plasma frequency is Drude's, unscreened. All electrons are taken to have one mean free path λ, which isn't calculated. Correlations that make electrons heavier are left out."], "values": {"plasma_frequency_eV": 3.74, "rms_fermi_velocity_1e5_m_per_s": 5.3, "resistivity_times_mean_free_path_1e-16_ohm_m2": 20.2, "lowest_plasma_frequency_eV": 3.08, "highest_plasma_frequency_eV": 4.09, "resistivity_times_mean_free_path_along_best_axis_1e-16_ohm_m2": 17.5, "resistivity_times_mean_free_path_along_worst_axis_1e-16_ohm_m2": 27.7}, "structure": {"cell": {"a": 7.253, "b": 4.213, "c": 12.481}, "sites": [["Ba", "2a", 0, 0, 0], ["Ba", "2b", 0.5, 0, 0.0834], ["Zn", "2a", 0, 0, 0.275], ["Zn", "2b", 0.5, 0, 0.7998], ["Zn", "4c", 0.181, 0, 0.7247], ["Ga", "4c", 0.3164, 0, 0.3666]], "relaxed_in": "r²SCAN", "starting_structure": "a calculated one from the Alexandria database"}, "ground_state": {"method": "r²SCAN", "program": "dft", "energy_above_hull_meV_per_atom": 59, "magnetic_order": "none"}, "notes_on_the_results": {"notes": ["The plasma frequency is 4.09 eV along b, 3.98 along a and 3.08 along c, with a root mean square of 3.74. On their own k-mesh, these sums have 0.46 states per eV and atom at the Fermi level.", "The resistivity times λ is 17.5 × 10⁻¹⁶ Ω m² along b, 18.1 along a and 27.7 along c, with a harmonic mean of 20.2."]}, "run_times": {"this_property": ["r²SCAN single point with band energies (8 atoms, 240 k-points, bands at 83 k-points): 26 s on 4 vCPUs (AMD EPYC).", "r²SCAN single point with band energies, 4 runs (8 atoms, 240 k-points): from 15 s (bands at 192 k-points) to 22 s (bands at 320 k-points) on 16 vCPUs (AMD EPYC), summing to 76 s.", "BoltzTraP2, band interpolation and Boltzmann transport, 3 runs (8 atoms): from 5 s (5 bands, 83 irreducible k-points) to 7 s (6 bands, 192 irreducible k-points) on 4 vCPUs (AMD EPYC), summing to 18 s.", "Together these used 23 vCPU-minutes."]}}